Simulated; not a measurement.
{"formula": "NaAg2GaF6", "space_group": "P2_1/c", "property": "effective masses", "method": {"name": "r²SCAN without spin–orbit coupling or phonons, as the bare bands' conductivity masses, averaged over each edge's carriers at 300 K", "program": "The DFT code and BoltzTraP2 26.3.1", "known_error": "We have no test on bands as narrow as its holes', whose masses depend strongly on the functional, and whose real carriers often hop as small polarons, while in our tests the electrons' masses of 12 semiconductors were 8% off HSE06's."}, "notes": ["A carrier's mass is the harmonic mean over directions.", "The distance to the next band is the least at one k-point, among the states within 0.1 eV of the edge.", "A density-of-states mass gives the effective density of states at 300 K, and can lie under the conductivity mass where a band isn't parabolic.", "Coordinates of k are in the reciprocal axes of the conventional cell.", "The remaining notes are on the crystal's structure and ground state.", "r²SCAN puts Cu's and Ag's filled d levels too high, so such a compound's gap is typically 1 to 2 eV too narrow, and can close."], "structure": {"cell": {"a": 5.654, "b": 5.72, "c": 9.793, "beta": 125.35}, "sites": [["Na", "2a", 0, 0, 0], ["Ag", "4e", 0.2376, 0.0395, 0.7487], ["Ga", "2d", 0.5, 0, 0.5], ["F", "4e", 0.1905, 0.1925, 0.4558], ["F", "4e", 0.2614, 0.7331, 0.4468], ["F", "4e", 0.3647, 0.0289, 0.2726]], "relaxed_in": "r²SCAN", "starting_structure": "a calculated one from the Alexandria database"}, "values": {"electron_mass_mₑ": 0.5, "electron_masses_by_direction_mₑ": {"at 9° from a": 0.49, "along b": 0.5, "at 9° from the normal to the ab plane": 0.51}, "electron_density_of_states_mass_mₑ": 0.5, "effective_density_of_conduction_states_at_300_K_per_cm3": 8.7e+18, "conduction_bottom_at": "Γ", "distance_to_the_next_conduction_band_eV": 2.42, "hole_mass_mₑ": 23, "hole_masses_by_direction_mₑ": {"at 9° from a": 13, "at 9° from the normal to the ab plane": 32, "along b": 49}, "hole_density_of_states_mass_mₑ": 18, "effective_density_of_valence_states_at_300_K_per_cm3": 1.9e+21, "valence_top_at": "zone-boundary point k = (0.5, 0, −1)", "distance_to_the_next_valence_band_eV": 0.0}, "ground_state": {"method": "r²SCAN", "program": "dft", "energy_above_hull_meV_per_atom": 0, "magnetic_order": "none"}, "run_times": {"this_property": ["r²SCAN single point with band energies, 5 runs (20 atoms, 36 k-points): from 7 s (bands at 63 k-points) to 47 s (bands at 320 k-points) on 16 vCPUs (Intel Xeon), summing to 2.3 min.", "r²SCAN single point with band energies (20 atoms, 36 k-points, bands at 5 k-points): 15 s on 4 vCPUs (Intel Xeon).", "BoltzTraP2, band interpolation and Boltzmann transport (20 atoms, 15 bands, 416 irreducible k-points): 23 s on 4 vCPUs (AMD EPYC).", "Together these used 39 vCPU-minutes."]}}